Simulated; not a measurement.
{"formula": "FeSb", "space_group": "Pmma", "property": "orbital make-up of the electronic states", "method": {"name": "r²SCAN+rVV10, with Löwdin's projections of the states", "program": "our DFT code", "known_error": "In our tests on 61 crystals, our DFT code and VASP agreed within 0.05 eV on a centre and 1 point on a share nine times in ten, but another choice of orbitals often changes a share by 10 to 60% of itself, and typically moves a centre by 0.1 eV, or by 0.3 for an early metal's d and 0.7 for a metal's p."}, "notes": ["Our DFT code projects the states on free atoms' orbitals, made orthogonal by Löwdin's method, and our own script averages over energy, so counts and shares are approximate.", "A shell's centre is the mean energy of the middle 80% of its filled states, over all its element's atoms, and its marks are the means around their 10% and 90% points. Its count includes its share of the bonds, so a formally empty shell has one too.", "Energies are from the Fermi level, and states are counted down to −12 eV, or −17 for Sb 5s and Sb 5p. A shell may have gaps between its marks, so its centre is a mean and needn't be a level. Weight in a distant band can pull a mark far out, and the centre too.", "Densities of states are of both spins, and are converged to about 5%, except beside narrow peaks and in dips. Those at the Fermi level are averaged over about 0.1 eV, so beside a steep edge they take in its tail.", "The rest of the states lies in shells that aren't named, such as most elements' outer s, or in no orbital, as between the atoms. Most metals' empty p shells aren't projected on, so their neighbours' counts and shares take in part of that weight.", "These states are calculated without spin–orbit coupling, which would split Sb 5p.", "The remaining notes are on the crystal's structure and ground state.", "r²SCAN puts the magnetic metals Cr, Fe and Co too low in energy beside many of their compounds, so one that has been made can seem unstable, most of all where that element is among its competing phases.", "r²SCAN+rVV10 can give a metal moments that are too large, or that the real one lacks, and can choose the wrong order."], "caution": "The crystal's structure or ground state is in some doubt; see the notes after the results.", "values": {"filled_shells": {"Fe 3d": {"electrons_per_atom": 6.8, "centre_eV": -2.84, "lower_mark_eV": -4.8, "upper_mark_eV": -1.0}, "Sb 5s": {"electrons_per_atom": 1.8, "centre_eV": -9.23, "lower_mark_eV": -11.5, "upper_mark_eV": -3.1}, "Sb 5p": {"electrons_per_atom": 3.4, "centre_eV": -3.4, "lower_mark_eV": -6.9, "upper_mark_eV": -0.8}}, "states_at_the_fermi_level_per_eV_per_atom": 0.47, "mean_states_per_eV_per_atom_in_ranges_from_the_fermi_level": {"−1.5 to 0 eV": 0.75, "−0.3 to 0 eV": 0.52, "0 to 0.3 eV": 0.46, "0 to 1.5 eV": 0.74}, "shares_at_the_fermi_level_percent": {"Fe 3d": 49, "Sb 5p": 40, "Sb 5s": 4, "the rest": 7}, "states_at_the_fermi_level_per_eV_per_atom_of_its_element": {"Fe 3d": 0.46, "Sb 5s": 0.035, "Sb 5p": 0.38}}, "structure": {"cell": {"a": 5.145, "b": 4.124, "c": 7.403}, "sites": [["Fe", "2a", 0, 0, 0], ["Fe", "2f", 0.25, 0.5, 0.0988], ["Sb", "2e", 0.25, 0, 0.3302], ["Sb", "2f", 0.25, 0.5, 0.7567]], "relaxed_in": "r²SCAN+rVV10", "starting_structure": "a calculated one from the Open Quantum Materials Database"}, "ground_state": {"method": "r²SCAN+rVV10", "program": "our DFT code", "energy_above_hull_meV_per_atom": 95, "magnetic_order": "ferromagnetic", "kind_of_order_is_decided_in_this_method": false}, "notes_on_the_results": {"notes": ["Within 1.5 eV of the Fermi level the density of states, per eV and atom and averaged over about 0.1 eV, is highest (1.15) at −1.30 eV. Within 1.5 eV of the Fermi level it is lowest (0.45) at +0.10 eV.", "The remaining notes are on the crystal's structure and ground state.", "Another structure of this formula, one from the Materials Project in space group P6_3/mmc, lies 20 meV per atom below the crystal.", "The magnetic order is undecided, since the lowest states are too close to rank with confidence."]}, "run_times": {"this_property": ["Our DFT code, r²SCAN+rVV10 single point with density of states (8 atoms, 315 k-points, 1,872-point k-mesh for the density of states, spin-polarised): 81 s on 16 vCPUs (Intel Xeon)."]}}